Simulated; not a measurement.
{"formula": "CuMg2V2O8", "space_group": "P2_1/c", "property": "Bader charges", "method": {"name": "r²SCAN, with Bader's analysis of the density", "program": "our DFT code", "known_error": "In our tests on over 100 crystals, our DFT code's and VASP's mean charges of an element differed by 0.01 e in the median, and by about 0.3 e at most, in perchlorates, where our DFT code's match a calculation with all the electrons."}, "notes": ["Sites are numbered by element in the order of the structure's list, and are given only where an element's atoms differ by 0.05 e or more.", "A Bader charge is not an oxidation state: in a salt it's usually smaller, and in an alloy it also counts how the atoms share the space.", "Our own script averages the atoms' charges, and gives any maximum of the density on a bond between two like atoms of a non-metal or metalloid to those atoms.", "The remaining notes are on the crystal's structure and ground state.", "r²SCAN can choose the wrong magnetic order, or give one to a crystal that really has none."], "caution": "The crystal's structure or ground state is in some doubt; see the notes after the results.", "values": {"mean_charges_e": {"Cu": 1.27, "Mg": 1.77, "V": 2.27, "O": -1.17}, "charges_of_unlike_sites_e": {"O1": -1.27, "O2": -1.13, "O3": -1.06, "O4": -1.21}, "mean_basin_volumes_Å3": {"Cu": 9.2, "Mg": 4.7, "V": 7.4, "O": 13.8}}, "structure": {"cell": {"a": 6.388, "b": 8.12, "c": 6.162, "beta": 115.99}, "sites": [["Cu", "2a", 0, 0, 0], ["Mg", "4e", 0.2709, 0.2492, 0.3836], ["V", "4e", 0.2425, 0.6248, 0.1375], ["O", "4e", 0.0059, 0.2385, 0.0019], ["O", "4e", 0.225, 0.5025, 0.3571], ["O", "4e", 0.2461, 0.5029, 0.923], ["O", "4e", 0.4999, 0.2295, 0.2402]], "relaxed_in": "r²SCAN", "starting_structure": "a calculated one from the Materials Project"}, "ground_state": {"method": "r²SCAN", "program": "our DFT code", "energy_above_hull_meV_per_atom": 8, "magnetic_order": "ferromagnetic", "kind_of_order_is_decided_in_this_method": false}, "notes_on_the_results": {"notes": ["The remaining notes are on the crystal's structure and ground state.", "The magnetic order is undecided, since the lowest states are too close to rank with confidence.", "Without a U, the gap in r²SCAN of a compound with moments on an open d shell can be several times too narrow."]}, "run_times": {"this_property": ["Our DFT code, r²SCAN single point with Bader charges (26 atoms, 144 k-points, spin-polarised): 54 s on 16 vCPUs (AMD EPYC)."]}}